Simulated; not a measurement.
{"formula": "Sr2ScAlS5", "space_group": "Cmc2_1", "property": "core-level shift in X-ray photoemission", "of": {"line": "S 2p", "reference": "2H-TaS₂, in space group 194"}, "method": {"name": "r²SCAN without spin–orbit coupling, with a core electron taken out of one atom in a supercell of 54 atoms, and the valence electrons relaxed (ΔSCF). Our own script subtracts the reference crystal's result", "program": "VASP 6.6.1, with our DFT code and pydefect 0.10.1 for a charged supercell's images", "known_error": "In our tests on 31 lines of mostly covalent crystals with a gap and no oxygen or halogen, it missed the measured shifts by 0.3 eV on average, usually too high, and by about 0.9 in diamond, AlN and ZnS, while in ionic oxides most shifts were about 1 eV too high."}, "notes": ["The hole leaves the supercell charged. The screening part includes a correction of +0.37 eV for its periodic images, with the electrons' permittivity of 4.9 to 5.3 that our DFT code gives in r²SCAN.", "Counted from the valence band's top, as the known error's measurements of such crystals are too, a shift tells as much of that top as of the atom's charge. Counted from the Fermi level, as most spectra are, the line would lie higher by up to that top's real distance from the conduction band. The top is r²SCAN's, whose error differs between kinds of state, so a small shift between two crystals with unlike tops may be the functional's.", "The sites of S are numbered as the structure lists them, and a value without a site is the mean over its atoms.", "A positive shift is a higher binding energy than the reference's. The initial-state part is from the level's depth in the ground state, and the screening part is positive where the hole is screened less well than in the reference. Satellites, vibrations and surfaces are left out.", "The level's depth is from the crystal's own cell, and the screening part from two runs of the supercell with the same settings, with the hole and without. There the hole's atom is a species of its own, and the others may have softer PAW files.", "The reference was calculated at its measured structure.", "The remaining notes are on the crystal's structure and ground state.", "The gap in r²SCAN is typically 20 to 30% too narrow, by our tests."], "structure": {"cell": {"a": 3.864, "b": 17.317, "c": 12.316}, "sites": [["Sr", "4a", 0, 0.1164, 0], ["Sr", "4a", 0, 0.1298, 0.3616], ["Sc", "4a", 0, 0.2101, 0.6544], ["Al", "4a", 0, 0.4393, 0.2479], ["S", "4a", 0, 0.0495, 0.647], ["S", "4a", 0, 0.2919, 0.0176], ["S", "4a", 0, 0.3132, 0.3019], ["S", "4a", 0, 0.3516, 0.6769], ["S", "4a", 0, 0.5007, 0.4039]], "relaxed_in": "r²SCAN", "starting_structure": "a calculated one from the Alexandria database"}, "values": {"binding_energy_from_the_valence_band_top_eV": 160.18, "binding_energy_shift_eV": -0.63, "initial_state_part_eV": -1.55, "screening_part_eV": 0.92, "binding_energy_from_the_valence_band_top_by_site_eV": {"S1": 160.78, "S2": 159.85, "S3": 160.47, "S4": 159.71, "S5": 160.07}, "binding_energy_shift_by_site_eV": {"S1": -0.03, "S2": -0.96, "S3": -0.34, "S4": -1.1, "S5": -0.74}, "initial_state_part_by_site_eV": {"S1": -1.0, "S2": -1.77, "S3": -1.23, "S4": -1.99, "S5": -1.79}, "screening_part_by_site_eV": {"S1": 0.96, "S2": 0.81, "S3": 0.89, "S4": 0.89, "S5": 1.05}, "counted_from": "the valence band's top", "reference_counted_from": "the Fermi level"}, "ground_state": {"method": "r²SCAN", "program": "our DFT code", "energy_above_hull_meV_per_atom": 12, "magnetic_order": "none"}, "run_times": {"this_property": ["Our DFT code, r²SCAN DFPT permittivity and Born charges with their ground state (18 atoms, 81 k-points, further k-points of its own for the field's response): 21 s on 16 vCPUs (AMD EPYC).", "pydefect, image-charge correction: 2 s on 4 vCPUs (AMD EPYC).", "Its runs, timed or not, include those on its reference."]}}